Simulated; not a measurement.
{"formula": "Sr3Cr2MoO9", "space_group": "P-3m1", "property": "orbital make-up of the electronic states", "method": {"name": "r²SCAN+U (U = 1 eV on Cr and 2.7 eV on Mo), with Löwdin's projections of the states", "program": "our DFT code", "known_error": "In our tests on eleven compounds of Cr to Ni, VASP's U, which acts on other orbitals than our DFT code's, gave the d states 1 to 9 points more of the valence edge, in one made the lowest empty state another band's, and moved the d states' centre up by up to 0.4 eV and the anion's p down by up to 0.6 in the five where those were compared, while another choice of orbitals often changes a share by 10 to 60% of itself."}, "notes": ["Our DFT code projects the states on free atoms' orbitals, made orthogonal by Löwdin's method, and our own script averages over energy, so counts and shares are approximate.", "A shell's centre is the mean energy of the middle 80% of its filled states, over all its element's atoms, and its marks are the means around their 10% and 90% points. Its count includes its share of the bonds, so a formally empty shell has one too.", "What a shell has below the lowest energy that is counted, as in the 2s bands of N, O and F, is left out, so its count can be short.", "Energies are from the valence-band top, and states are counted down to −12 eV. A shell may have gaps between its marks, so its centre is a mean and needn't be a level. Weight in a distant band can pull a mark far out, and the centre too.", "The U lowers the filled states of the shell that it acts on and raises the empty ones, so these figures depend on its size.", "The shares of the highest filled and the lowest empty state are means over any states that are degenerate with them. Those within 0.3 eV can differ, since a flatter band nearby can outweigh that state.", "The rest of the states lies in shells that aren't named, such as most elements' outer s, or in no orbital, as between the atoms. Most metals' empty p shells aren't projected on, so their neighbours' counts and shares take in part of that weight.", "The empty d shell of Sr is projected on for the shares, and not for the counts.", "The d shell of Sr is wide enough to take in part of the neighbours' states, so its weight in the filled states can be too high.", "The remaining notes are on the crystal's structure and ground state.", "In our tests on oxides, the gap in r²SCAN with a U missed measured ones by 0.5 eV on average, and was about as often too wide as too narrow.", "r²SCAN+U can choose the wrong magnetic order, or give one to a crystal that really has none."], "structure": {"cell": {"a": 5.507, "c": 6.773}, "sites": [["Sr", "1a", 0, 0, 0], ["Sr", "2d", "1/3", "2/3", 0.3117], ["Cr", "2d", "1/3", "2/3", 0.8397], ["Mo", "1b", 0, 0, 0.5], ["O", "3e", 0.5, 0, 0], ["O", "6i", 0.1638, 0.8362, 0.6627]], "relaxed_in": "r²SCAN+U (U = 1 eV on Cr and 2.7 eV on Mo)", "starting_structure": "a calculated one from the Alexandria database"}, "values": {"filled_shells": {"Cr 3d": {"electrons_per_atom": 4.1, "centre_eV": -2.49, "lower_mark_eV": -5.0, "upper_mark_eV": -0.1}, "Mo 4d": {"electrons_per_atom": 3.4, "centre_eV": -5.74, "lower_mark_eV": -6.7, "upper_mark_eV": -3.2}, "O 2p": {"electrons_per_atom": 5.1, "centre_eV": -3.43, "lower_mark_eV": -5.9, "upper_mark_eV": -1.3}}, "shares_within_0.3_eV_of_the_valence_band_top_percent": {"Cr 3d": 54, "O 2p": 40, "Sr 4d": 3, "Mo 4d": 1, "the rest": 3}, "shares_within_0.3_eV_of_the_conduction_band_bottom_percent": {"Mo 4d": 56, "O 2p": 28, "Cr 3d": 6, "Sr 4d": 4, "the rest": 5}, "shares_of_the_highest_filled_state_percent": {"Cr 3d": 53, "O 2p": 42, "Sr 4d": 3, "Mo 4d": 1, "the rest": 2}, "shares_of_the_lowest_empty_state_percent": {"Mo 4d": 55, "O 2p": 27, "Cr 3d": 9, "Sr 4d": 2, "the rest": 7}}, "ground_state": {"method": "r²SCAN+U", "program": "our DFT code", "energy_above_hull_meV_per_atom": 0, "magnetic_order": "antiferromagnetic"}, "run_times": {"this_property": ["Our DFT code, r²SCAN+U single point with density of states, 2 runs (15 atoms, 144 k-points, 1,152-point k-mesh for the density of states, spin-polarised): 51 to 57 s each on 16 vCPUs (AMD EPYC).", "Of these, the runs added for the analysis of the shells (methods run: r²SCAN+U) used 14 vCPU-minutes.", "Of these, the runs added for the analysis of the band edges (methods run: r²SCAN+U) used 15 vCPU-minutes.", "A calculation may also rest on runs that weren't added for it."]}}